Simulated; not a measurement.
{"material": "amorphous SiO₂/largely crystalline HfO₂ with an oxide layer of 75% Pr and 25% P", "family": "dipole layers between amorphous silica and largely crystalline hafnia", "design": {"dopant": "Pr", "codopant": "P", "share": 25}, "added_cations_1e14_per_cm2": {"P": 1.81, "Pr": 5.44}, "method": "Learned potentials made this structure. NEP89 quenched the two films, and PET-MAD relaxed them, and then, with every mass set to 25 u, melted the middle of the stack at 5000 K, held it at 3200 K for 4.5 ps, cooled it to 1400 K in 9 ps and then to 100 K, and relaxed it. r²SCAN in our DFT code at 500 eV (PAW, Γ point, dipole correction) then relaxed it for up to 12 steps, towards 0.12 eV/Å. Atoms tagged 0 stayed where the potentials put them, and those tagged 2 moved as one body. The undoped stacks' and crystalline oxides' values were calculated beforehand in our DFT code, with the same PAW files. A threshold shift is the vacuum step of a blank, which is the same stack with a layer of HfO₂, less this stack's. The learned potential is poor for open 4f shells, so it melted La in place of Pr, and only the DFT relaxation tells the two apart. There Pr is trivalent, with its 4f electrons held in the core, so their levels are left out of the gap. In trials with P alone, no chain of bonds joined the silica to the hafnia in 3 of 16 cells. The shift of such a cell is that of two separate faces with the oxide between them, and not of a bonded gate stack.", "check_against_measurements": "This method missed its check: for six elements, differences between mean shifts were 0.32 V off, where 0.25 was allowed and predicting no change gives 0.44. That supports a large change's direction, and not its size. The other quantities are unchecked. No measured shift was compared for P. No measured shift was compared for Pr.", "limits": "There is no silicon channel, gate metal or fixed charge, and the layer was put at the interface by hand. The potentials have no explicit long-range electrostatics. PET-MAD's energies favour large dipoles more than r²SCAN's do, so it probably exaggerates differences between layers. The slab's free faces can set its gap. The melt's height is fixed by an assumed volume for each oxide, which the added thickness mostly repeats.", "note": "This is one small glass. Its step scatters from glass to glass by 0.6 to 1.2 V, depending on the layer, so only the mean of many is a prediction. A state's shares are as our DFT code divides it among the atoms, and another division would give other shares.", "caution": "Some of these results are doubtful; see the notes after them.", "zero_of_the_shifts": "The blank only adds HfO₂ to HfO₂, which should shift nothing, yet its vacuum step lies 0.26 ± 0.05 V from that of the stack with no layer, for an unknown cause. So the zero of these shifts is unsure by about that much, and those from the blank were mostly more negative than the measured ones.", "threshold_shift_of_all_cells_V": {"mean": -0.484, "standard_error": 0.085, "cells": 127, "mean_from_the_stack_with_no_layer": -0.223}, "r2SCAN": {"vacuum_step_hafnia_less_silica_eV": -1.311, "slab_gap_eV": 4.034, "highest_filled_state_shares": {"O": 0.95, "Si": 0.01, "Hf": 0.02, "Pr": 0.02, "P": 0.0}, "lowest_empty_state_shares": {"O": 0.47, "Si": 0.0, "Hf": 0.21, "Pr": 0.31, "P": 0.0}, "threshold_shift_V": 0.021, "largest_force_left_eV_per_angstrom": 1.33, "dopants": {"P": {"effective_coordination_number": 3.96, "oxygen_bond_angstrom": 1.546, "share_of_its_oxygens_on_Si": 0.12, "share_of_its_oxygens_on_Hf": 0.38}, "Pr": {"effective_coordination_number": 5.86, "oxygen_bond_angstrom": 2.438, "share_of_its_oxygens_on_Si": 0.31, "share_of_its_oxygens_on_Hf": 0.72}}, "Si_O_Si_bridges": 42, "oxygens_on_one_Si": 12, "O_O_bonds": 0}, "structure_from_the_learned_potentials": {"cell_angstrom": [10.5, 10.5, 30.0], "elements": "O O O Si O Si Si Si Si O O O Si O O Si O O Si O Si O O Si O Si O Si O Si O O O O O Si O O Si O Si O O O O O O Si O O O O O O O Si O Si Si Si Si O Si O O O O O Si O O O O Hf O Hf Hf O O O O O O O O O Hf Hf O O O Hf O Hf O O O O Hf O Hf O O O Hf O Hf Hf O O O O Hf Hf Hf O Hf Hf O Hf O O O Hf Hf Hf O O O Hf O Hf O O O O O O O O Hf O O O O Pr O O O O Pr O O P Pr O Pr O O P O O O Pr Pr O", "tags": "1010011110010111110000110000100011111101010100100001000111101011010101002212212212222111212111222221221121112122122111121111221212211121211112221111111111111111111111", "positions_angstrom": [[2.882, 5.286, 10.267], [8.64, 5.703, 7.706], [2.38, 9.826, 9.222], [5.654, 4.928, 6.896], [6.681, 10.021, 9.006], [6.012, 0.973, 9.243], [0.68, 3.72, 12.004], [3.347, 4.853, 11.752], [1.598, 4.801, 9.391], [6.353, 4.644, 8.343], [8.553, 8.902, 7.588], [0.746, 2.147, 12.429], [1.719, 0.686, 8.687], [7.361, 9.232, 13.939], [9.773, 4.331, 12.5], [0.717, 8.728, 11.921], [3.184, 1.462, 12.22], [1.524, 10.116, 12.105], [2.967, 1.622, 6.118], [2.766, 3.223, 5.807], [8.082, 9.222, 9.085], [2.188, 3.916, 8.176], [1.122, 7.811, 13.263], [1.742, 1.123, 11.647], [8.873, 7.211, 5.559], [7.969, 4.474, 8.553], [9.904, 9.843, 5.547], [2.728, 4.519, 6.761], [4.334, 4.166, 20.235], [0.227, 0.651, 6.088], [0.451, 7.987, 6.929], [4.494, 1.259, 5.625], [7.26, 4.159, 12.721], [9.05, 0.006, 9.656], [8.303, 4.43, 10.15], [2.558, 8.293, 9.612], [1.469, 1.462, 10.08], [8.069, 7.992, 10.067], [8.563, 2.838, 6.165], [4.756, 1.173, 10.251], [8.208, 5.837, 6.136], [7.152, 1.886, 9.917], [2.876, 1.287, 7.712], [7.597, 10.468, 11.77], [8.455, 3.114, 7.779], [5.592, 3.574, 6.031], [2.01, 4.425, 12.603], [9.53, 8.482, 6.375], [0.432, 0.506, 7.704], [6.58, 5.996, 6.088], [1.726, 0.815, 5.426], [9.72, 9.175, 12.129], [4.114, 5.325, 7.022], [0.811, 6.047, 8.715], [7.326, 1.817, 5.75], [8.399, 3.82, 11.663], [3.864, 8.679, 13.264], [4.622, 1.93, 11.688], [4.375, 7.667, 12.091], [1.43, 6.865, 7.463], [8.231, 0.966, 10.687], [1.761, 5.754, 6.312], [7.056, 9.066, 15.51], [0.662, 3.966, 10.395], [8.563, 4.352, 5.48], [4.418, 3.615, 11.713], [5.712, 1.647, 7.864], [5.938, 7.642, 12.001], [5.797, 2.002, 6.293], [8.622, 6.813, 12.971], [2.737, 7.598, 8.093], [9.898, 2.016, 5.784], [8.244, 2.966, 22.761], [9.718, 9.965, 24.145], [4.373, 1.595, 20.199], [9.72, 2.965, 24.145], [1.881, 8.215, 23.042], [5.523, 9.47, 15.914], [0.514, 4.713, 24.513], [2.994, 6.465, 22.758], [6.41, 4.951, 15.69], [5.715, 6.467, 22.564], [8.573, 1.216, 24.574], [3.322, 4.715, 24.572], [8.242, 6.468, 22.761], [5.701, 1.652, 12.812], [5.986, 2.903, 20.395], [3.481, 5.941, 19.641], [0.513, 8.216, 24.516], [1.894, 4.831, 20.811], [5.714, 9.966, 22.564], [0.869, 9.912, 20.335], [4.451, 7.582, 19.876], [0.468, 6.635, 20.38], [0.467, 2.964, 22.557], [5.762, 1.215, 24.521], [2.996, 2.966, 22.757], [8.573, 8.218, 24.574], [4.468, 2.964, 24.148], [1.77, 1.186, 20.932], [7.131, 1.217, 23.049], [3.321, 1.216, 24.571], [4.074, 7.118, 15.8], [1.778, 8.331, 15.675], [7.133, 4.716, 23.047], [10.221, 4.007, 16.078], [7.502, 6.399, 20.202], [8.187, 10.018, 20.259], [0.465, 9.964, 22.558], [6.972, 4.646, 20.944], [0.465, 6.466, 22.559], [8.574, 4.718, 24.573], [7.103, 1.236, 17.414], [7.129, 8.217, 23.051], [1.883, 4.714, 23.042], [7.248, 7.521, 15.963], [5.7, 6.356, 16.794], [7.779, 8.274, 12.048], [2.843, 0.29, 15.948], [4.465, 9.965, 24.148], [1.845, 8.185, 20.942], [2.473, 2.71, 18.26], [9.308, 5.815, 19.832], [3.527, 1.993, 16.694], [1.882, 1.216, 23.041], [9.718, 6.466, 24.145], [7.102, 8.351, 20.878], [5.762, 4.715, 24.518], [1.662, 6.364, 18.717], [4.466, 6.464, 24.148], [5.717, 2.965, 22.563], [3.744, 8.993, 15.183], [1.878, 9.91, 18.663], [6.69, 6.384, 18.494], [3.32, 8.215, 24.57], [7.159, 1.15, 20.97], [0.513, 1.216, 24.513], [9.813, 8.436, 20.33], [6.686, 2.724, 18.612], [8.003, 10.273, 16.144], [2.746, 2.824, 20.219], [2.993, 9.966, 22.758], [8.242, 9.966, 22.761], [5.761, 8.215, 24.523], [6.859, 10.25, 18.769], [4.739, 9.673, 20.363], [9.043, 2.052, 17.305], [9.783, 0.258, 19.33], [3.795, 8.045, 10.608], [0.028, 1.573, 15.402], [5.604, 3.36, 14.267], [1.234, 7.97, 10.585], [10.114, 9.076, 14.918], [9.555, 2.646, 15.969], [2.14, 5.437, 16.481], [0.194, 6.564, 15.214], [8.534, 5.498, 14.613], [3.315, 3.487, 15.508], [8.855, 2.196, 11.592], [0.607, 7.946, 14.731], [8.32, 2.687, 15.008], [4.058, 5.443, 17.8], [3.944, 6.125, 12.518], [0.463, 10.34, 17.021], [8.895, 0.485, 13.709], [5.483, 1.801, 16.348]]}, "structure_after_r2SCAN": {"cell_angstrom": [10.5, 10.5, 30.0], "elements": "O O O Si O Si Si Si Si O O O Si O O Si O O Si O Si O O Si O Si O Si O Si O O O O O Si O O Si O Si O O O O O O Si O O O O O O O Si O Si Si Si Si O Si O O O O O Si O O O O Hf O Hf Hf O O O O O O O O O Hf Hf O O O Hf O Hf O O O O Hf O Hf O O O Hf O Hf Hf O O O O Hf Hf Hf O Hf Hf O Hf O O O Hf Hf Hf O O O Hf O Hf O O O O O O O O Hf O O O O Pr O O O O Pr O O P Pr O Pr O O P O O O Pr Pr O", "tags": "1010011110010111110000110000100011111101010100100001000111101011010101002212212212222111212111222221221121112122122111121111221212211121211112221111111111111111111111", "positions_angstrom": [[2.905, 5.296, 10.264], [8.64, 5.703, 7.706], [2.428, 9.839, 9.203], [5.654, 4.928, 6.896], [6.681, 10.021, 9.006], [6.006, 0.971, 9.244], [0.754, 3.674, 12.004], [3.405, 4.848, 11.739], [1.615, 4.81, 9.394], [6.353, 4.644, 8.343], [8.553, 8.902, 7.588], [0.783, 2.09, 12.434], [1.719, 0.686, 8.687], [7.677, 9.09, 13.937], [9.86, 4.291, 12.515], [0.818, 8.667, 11.848], [3.213, 1.492, 12.21], [1.607, 10.068, 12.087], [2.967, 1.622, 6.118], [2.766, 3.223, 5.807], [8.082, 9.222, 9.085], [2.188, 3.916, 8.176], [1.276, 7.679, 13.097], [1.796, 1.088, 11.639], [8.873, 7.211, 5.559], [7.969, 4.474, 8.553], [9.904, 9.843, 5.547], [2.728, 4.519, 6.761], [4.728, 3.68, 20.028], [0.227, 0.651, 6.088], [0.451, 7.987, 6.929], [4.494, 1.259, 5.625], [7.398, 4.098, 12.806], [9.042, 0.005, 9.648], [8.316, 4.415, 10.157], [2.616, 8.308, 9.587], [1.468, 1.437, 10.087], [8.106, 7.957, 10.01], [8.563, 2.838, 6.165], [4.736, 1.17, 10.229], [8.208, 5.837, 6.136], [7.137, 1.865, 9.958], [2.876, 1.287, 7.712], [7.693, 10.435, 11.814], [8.455, 3.114, 7.779], [5.592, 3.574, 6.031], [2.084, 4.376, 12.593], [9.53, 8.482, 6.375], [0.432, 0.506, 7.704], [6.58, 5.996, 6.088], [1.726, 0.815, 5.426], [9.827, 9.114, 12.067], [4.114, 5.325, 7.022], [0.811, 6.047, 8.715], [7.326, 1.817, 5.75], [8.481, 3.8, 11.671], [4.122, 8.665, 13.316], [4.656, 1.944, 11.666], [4.476, 7.656, 12.077], [1.43, 6.865, 7.463], [8.238, 0.954, 10.706], [1.761, 5.754, 6.312], [7.441, 8.92, 15.506], [0.711, 3.937, 10.399], [8.563, 4.352, 5.48], [4.49, 3.628, 11.677], [5.712, 1.647, 7.864], [6.032, 7.562, 11.921], [5.797, 2.002, 6.293], [8.756, 6.75, 12.802], [2.737, 7.598, 8.093], [9.898, 2.016, 5.784], [8.658, 2.474, 22.594], [10.131, 9.472, 23.978], [4.762, 1.114, 20.066], [10.133, 2.473, 23.978], [2.294, 7.722, 22.875], [5.979, 9.592, 15.885], [0.927, 4.221, 24.346], [3.407, 5.972, 22.59], [6.628, 4.936, 15.599], [6.128, 5.974, 22.396], [8.986, 0.724, 24.407], [3.735, 4.223, 24.404], [8.656, 5.976, 22.594], [5.738, 1.596, 12.752], [6.363, 2.449, 20.232], [3.92, 5.477, 19.449], [0.926, 7.723, 24.349], [2.324, 4.369, 20.664], [6.127, 9.473, 22.397], [1.224, 9.378, 20.117], [4.966, 7.098, 19.382], [0.936, 6.106, 20.214], [0.88, 2.472, 22.39], [6.175, 0.722, 24.353], [3.409, 2.473, 22.59], [8.986, 7.725, 24.407], [4.881, 2.472, 23.98], [2.18, 0.636, 20.753], [7.544, 0.724, 22.882], [3.734, 0.724, 24.404], [4.529, 7.221, 16.056], [2.264, 7.936, 15.407], [7.546, 4.224, 22.88], [9.897, 3.887, 15.94], [8.108, 5.909, 20.106], [8.46, 9.563, 20.035], [0.878, 9.472, 22.391], [7.386, 4.186, 20.774], [0.878, 5.973, 22.392], [8.987, 4.225, 24.406], [7.239, 0.908, 17.15], [7.542, 7.724, 22.884], [2.296, 4.221, 22.875], [7.554, 7.398, 15.981], [6.088, 6.187, 16.945], [7.877, 8.207, 11.99], [3.018, 0.152, 15.824], [4.878, 9.472, 23.981], [2.324, 7.713, 20.758], [2.678, 2.228, 18.209], [9.851, 5.143, 19.781], [3.587, 1.947, 16.475], [2.295, 0.723, 22.874], [10.132, 5.973, 23.978], [7.486, 7.872, 20.712], [6.176, 4.222, 24.351], [2.119, 5.939, 18.536], [4.879, 5.971, 23.981], [6.13, 2.472, 22.396], [4.099, 8.984, 15.23], [2.06, 9.411, 18.394], [7.418, 5.933, 18.356], [3.734, 7.723, 24.402], [7.534, 0.683, 20.807], [0.926, 0.724, 24.346], [10.204, 7.841, 20.131], [7.047, 2.312, 18.451], [8.493, 9.993, 16.167], [3.113, 2.332, 20.121], [3.406, 9.473, 22.591], [8.655, 9.474, 22.594], [6.174, 7.723, 24.356], [7.096, 9.865, 18.603], [5.126, 9.202, 20.219], [9.339, 1.706, 17.324], [10.096, -0.221, 19.211], [3.828, 8.092, 10.635], [0.123, 1.572, 15.248], [5.81, 3.21, 14.325], [1.275, 7.955, 10.487], [10.638, 9.114, 14.859], [9.525, 2.429, 15.958], [2.703, 5.724, 16.224], [0.34, 6.534, 15.134], [8.68, 5.502, 14.556], [3.486, 3.524, 15.347], [8.918, 2.181, 11.566], [0.933, 7.837, 14.607], [8.129, 2.129, 15.22], [4.498, 5.022, 17.62], [3.969, 6.14, 12.51], [0.505, 10.355, 16.979], [9.219, 0.335, 13.614], [5.522, 1.724, 16.323]]}, "notes_on_the_results": {"known_limit": "Where our DFT code holds a lanthanide's 4f shell in the core, it uses pslibrary's PAW files with an added f projector. That projector was set by agreement with VASP, so a repeat in VASP isn't wholly independent. "}, "run_times": ["melt and quench of 2 cells with the learned potential PET-MAD, 64 runs (166 atoms): 2,110 to 5,185 s each on 4 vCPUs (AMD EPYC, Intel Xeon).", "r²SCAN relaxation in our DFT code, 127 runs (166 atoms): 153 to 1,042 s each on 16 vCPUs (AMD EPYC, Intel Xeon).", "HSE06 single point in our DFT code, 4 runs (166 atoms): 473 to 722 s each on 16 vCPUs (AMD EPYC)."]}